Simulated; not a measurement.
{"formula": "ZnIn2Se4", "space_group": "I-42m", "property": "orbital make-up of the electronic states", "method": {"name": "r²SCAN+rVV10, with Löwdin's projections of the states", "program": "our DFT code", "known_error": "In our tests on 61 crystals, our DFT code and VASP agreed within 0.05 eV on a centre and 1 point on a share nine times in ten, but another choice of orbitals often changes a share by 10 to 60% of itself, and typically moves a centre by 0.1 eV, or by 0.3 for an early metal's d and 0.7 for a metal's p."}, "notes": ["Our DFT code projects the states on free atoms' orbitals, made orthogonal by Löwdin's method, and our own script averages over energy, so counts and shares are approximate.", "A shell's centre is the mean energy of the middle 80% of its filled states, over all its element's atoms, and its marks are the means around their 10% and 90% points. Its count includes its share of the bonds, so a formally empty shell has one too.", "In our tests against measurement (in arXiv:1505.05245 and arXiv:2007.11150), r²SCAN put the d states of Zn and Cd 1.6 to 3.2 eV too high.", "Energies are from the valence-band top, and states are counted down to −17 eV. A shell may have gaps between its marks, so its centre is a mean and needn't be a level. Weight in a distant band can pull a mark far out, and the centre too.", "The shares of the highest filled and the lowest empty state are means over any states that are degenerate with them. Those within 0.3 eV can differ, since a flatter band nearby can outweigh that state.", "The rest of the states lies in shells that aren't named, such as most elements' outer s, or in no orbital, as between the atoms. Most metals' empty p shells aren't projected on, so their neighbours' counts and shares take in part of that weight.", "These states are calculated without spin–orbit coupling, which would split In 5p and Se 4p.", "The remaining notes are on the crystal's structure and ground state.", "The gap in r²SCAN+rVV10 is typically 20 to 30% too narrow, by our tests."], "structure": {"cell": {"a": 5.763, "c": 11.343}, "sites": [["Zn", "2a", 0, 0, 0], ["In", "4d", 0, 0.5, 0.25], ["Se", "8i", 0.238, 0.238, 0.3918]], "relaxed_in": "r²SCAN+rVV10", "starting_structure": "a calculated one from the Alexandria database"}, "values": {"filled_shells": {"Zn 3d": {"electrons_per_atom": 10.0, "centre_eV": -6.29, "lower_mark_eV": -6.4, "upper_mark_eV": -5.9}, "In 5s": {"electrons_per_atom": 1.0, "centre_eV": -5.87, "lower_mark_eV": -12.5, "upper_mark_eV": -3.5}, "In 5p": {"electrons_per_atom": 1.6, "centre_eV": null, "lower_mark_eV": null, "upper_mark_eV": -1.4}, "Se 4p": {"electrons_per_atom": 4.7, "centre_eV": -2.18, "lower_mark_eV": -5.0, "upper_mark_eV": -0.6}}, "shares_within_0.3_eV_of_the_valence_band_top_percent": {"Se 4p": 92, "In 5p": 3, "Zn 3d": 2, "the rest": 3}, "shares_within_0.3_eV_of_the_conduction_band_bottom_percent": {"In 5s": 41, "Se 4p": 34, "In 5p": 2, "the rest": 23}, "shares_of_the_highest_filled_state_percent": {"Se 4p": 95, "Zn 3d": 2, "In 5p": 1, "the rest": 2}, "shares_of_the_lowest_empty_state_percent": {"In 5s": 44, "Se 4p": 30, "the rest": 26}}, "ground_state": {"method": "r²SCAN+rVV10", "program": "our DFT code", "energy_above_hull_meV_per_atom": 0, "magnetic_order": "none"}, "notes_on_the_results": {"notes": ["Part of In 5p lies far down, among the s bands, which pull its lower mark down to −12.5 eV, and can pull its centre too, which comes out at −5.06 eV, so neither is given as a value."]}, "run_times": {"this_property": ["Our DFT code, r²SCAN+rVV10 single point with density of states (7 atoms, 5×5×5 k-mesh, 11×11×11 k-mesh for the density of states): 19 s on 16 vCPUs (AMD EPYC)."]}}